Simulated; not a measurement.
{"formula": "NaY(NH2)4", "space_group": "Cc", "property": "refractive index and optical absorption", "method": {"name": "r²SCAN by independent particles, moved to HSE06's gap, without excitons, local fields, phonons or spin–orbit coupling", "program": "dft", "known_error": "In our tests on 54 crystals with direct gaps over 1.2 eV, it missed the refractive index measured below the gap by 3% on average, while Abbe numbers were about a quarter too high, and absorption near the edge was often only half the measured."}, "notes": ["The remaining notes are on the crystal's structure and ground state.", "The gap in r²SCAN is typically 20 to 30% too narrow, by our tests."], "structure": {"cell": {"a": 7.029, "b": 15.454, "c": 6.007, "beta": 124.49}, "sites": [["Na", "4a", 0, 0.045, 0], ["Y", "4a", 0.0184, 0.1841, 0.5012], ["N", "4a", 0.2469, 0.0733, 0.5019], ["N", "4a", 0.2649, 0.3037, 0.5194], ["N", "4a", 0.273, 0.1973, 0.9821], ["N", "4a", 0.278, 0.4203, 0.01], ["H", "4a", 0.1414, 0.3484, 0.3991], ["H", "4a", 0.1643, 0.4511, 0.8318], ["H", "4a", 0.1726, 0.3919, 0.0546], ["H", "4a", 0.2027, 0.2146, 0.0843], ["H", "4a", 0.3276, 0.283, 0.4119], ["H", "4a", 0.3583, 0.08, 0.4459], ["H", "4a", 0.349, 0.0467, 0.6901], ["H", "4a", 0.3889, 0.1499, 0.0965]], "relaxed_in": "r²SCAN", "starting_structure": "a guess, made by putting other elements into another crystal's structure, and relaxing or resizing it with learned potentials"}, "values": {"refractive_index_at_long_wavelengths": 1.67, "electronic_permittivity": 2.8, "refractive_index_at_589_nm": 1.7, "refractive_index_at_589_nm_by_polarisation": {"at 6° from c": 1.67, "nearly perpendicular to the bc plane": 1.71, "along b": 1.71}, "birefringence_at_long_wavelengths": 0.033, "birefringence_at_589_nm": 0.042, "abbe_number": 35, "onset_of_direct_absorption_at_1_per_μm_eV": 4.54, "onset_above_band_gap_eV": 0.13, "onset_of_direct_absorption_at_10_per_μm_eV": 5.81, "direct_absorption_at_589_nm_per_μm": 0, "efficiency_of_an_ideal_solar_cell_0.5_μm_thick_by_direct_absorption_percent": 0.0}, "ground_state": {"method": "r²SCAN", "program": "dft", "energy_above_hull_meV_per_atom": 0, "magnetic_order": "none"}, "notes_on_the_results": {"notes": ["Every transition is moved up by 0.92 eV, which makes the least direct gap 4.49 eV, as in HSE06. The band gap in HSE06 is 4.41 eV, and without phonons nothing is absorbed between the two.", "The transition across r²SCAN's least direct gap, at Γ, is allowed: its Kane energy 2|p|²/m is 1.21 eV, as a mean over polarisations. Another strong transition lies only 0.13 eV higher, and isn't counted.", "Some polarisation reaches 1 per μm at 4.49 eV, and at 4.85 eV all of them do, a spread of 0.36 eV. The first polarisation lies along b and the last at 22° from a, 90° apart.", "Up to 11 eV, the mean ε₂, smoothed by 0.1 eV, has peaks of 2.3 at 6.8 eV and 2.0 at 8.4 eV.", "The onsets share the error of HSE06's gap. In our tests on crystals other than halides to which it gave 4 to 6 eV, HSE06 missed 14 measured band gaps by 0.4 eV on average, nearly always too narrow, and 28 edges of absorption by as much, either way."]}, "run_times": {"this_property": ["HSE06 single point with band energies (28 atoms, 20 k-points, bands at 4 k-points): 14 s on 16 vCPUs (AMD EPYC).", "r²SCAN single point with independent-particle optics (28 atoms, 63 k-points, 125 bands, k·p interpolation between the k-points): 82 s on 4 vCPUs (Intel Xeon).", "r²SCAN single point with independent-particle optics (28 atoms, 63 k-points, 1 k-point for the optics, 53 empty bands): 30 s on 4 vCPUs (Intel Xeon).", "Together these used 11 vCPU-minutes."]}}